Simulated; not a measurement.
{"formula": "ScPd8Sb2", "space_group": "C2/m", "property": "optical response and colour of a metal", "method": {"name": "r²SCAN", "program": "dft", "known_error": "In our tests on 21 metals, its reflectance near 633 nm missed the measured one by 4 percentage points in the median, but by 19 to 28 in copper, TiN and AuAl₂, and in an earlier test by 38 in VN."}, "notes": ["The spectrum is that of independent particles, without local fields or spin–orbit coupling. The free electrons' damping isn't calculated, but taken as 0.1 eV. The transitions between bands are smeared by 0.1 eV, and their lifetimes, which would smooth peaks and dips, are left out.", "A reflectance is a flat surface's at normal incidence, and the colour is that of its mirror reflection in daylight. They and ε are means over polarisations. The film is free-standing and has that mean ε, and the sunlight is AM1.5G. The sphere is far smaller than the wavelength, and a value for a range is a mean over photon energy.", "The lowest plasmon is taken as the first energy at which ε₁ rises through zero with an ε₂ under 2, or under 5 if that zero is sharp."], "values": {"unscreened_plasma_energy_of_free_electrons_eV": 3.24, "least_unscreened_plasma_energy_over_polarisations_eV": 2.69, "polarisation_of_plasmon_and_onset": "in the direction in which the crystal conducts best", "lowest_plasmon_eV": null, "interband_onset_eV": null, "reflectance_percent": {"450 nm": 52, "550 nm": 53, "633 nm": 54, "650 nm": 55}, "permittivity_at_633_nm": {"ε1": -1.0, "ε2": 20}, "interband_ε2": {"0.5 eV": 84, "0.75 eV": 65, "1 eV": 38, "1.25 eV": 27, "1.5 eV": 23, "2 eV": 19, "3 eV": 14, "5 eV": 7.2}, "plasmonic_quality_−ε1/ε2_at_633_nm": 0.05, "colour_CIELAB": {"L*": 78, "a*": 1, "b*": 1, "C*": 1}, "sunlight_absorbed_by_an_opaque_piece_percent": 41, "daylight_through_a_10_nm_film_percent": 24, "width_of_hyperbolic_range_eV": 0.0, "absorption_of_a_small_sphere_in_water_um2_per_um3": {"400 to 700 nm": 15, "700 to 1350 nm": 5.3}, "mean_interband_ε2_from_800_to_2500_nm": 45}, "structure": {"cell": {"a": 14.812, "b": 4.081, "c": 6.542, "beta": 112.03}, "sites": [["Sc", "2a", 0, 0, 0], ["Pd", "4i", 0.0891, 0, 0.4554], ["Pd", "4i", 0.1746, 0, 0.929], ["Pd", "4i", 0.3504, 0, 0.7814], ["Pd", "4i", 0.4646, 0, 0.2542], ["Sb", "4i", 0.3026, 0, 0.3338]], "relaxed_in": "r²SCAN", "starting_structure": "a calculated one from the Alexandria database"}, "ground_state": {"method": "r²SCAN", "program": "dft", "energy_above_hull_meV_per_atom": 51, "magnetic_order": "none"}, "notes_on_the_results": {"notes": ["The free electrons' plasma energy is 3.24 eV (3.5 along b, 3.4 at 49° from c and 2.7 at 27° from a). The plasmon is given for light polarised in the direction in which the crystal conducts best. That polarisation's ε₁ first rises through zero at 1.96 eV, but with an ε₂ of 18 that is too damped to count as a plasmon. That polarisation has no plasmon up to 24 eV.", "For light polarised in the direction in which the crystal conducts best, the ε₂ of the transitions between bands is already over 1 at 0.3 eV, the lowest energy that is looked at, so no onset is given.", "At 633 nm, by axis, ε is −4.5 + 22i at 44° from a, −0.03 + 19i along b and 1.5 + 19i at 22° from c. Depending on the polarisation, the reflectance runs from 52 to 59%, a contrast of 7 points.", "The absorption of a small sphere of it in water has no strong, clear peak between 0.5 and 5 eV, but rises to 68 μm² per μm³ by 5 eV. The sphere's plasmon needs ε₁ near −3.5 and a small ε₂.", "From 0.32 eV to 3.11 eV, ε₁ is negative for one polarisation and positive for another. But to count as hyperbolic it has to be larger in size than ε₂ in both, and no such range is 0.05 eV wide. Within that stretch it comes nearest at 0.59 eV, where ε is −29 + 111i at 46° from c and 16 + 63i at 24° from a."]}, "run_times": {"this_property": ["r²SCAN single point with independent-particle optics (11 atoms, 384 k-points, 194 bands, k·p interpolation between the k-points): 89 s on 16 vCPUs (Intel Xeon)."]}}